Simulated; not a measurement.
{"formula": "La3CSb", "space_group": "Cmcm", "property": "Bader charges", "method": {"name": "r²SCAN+rVV10, with Bader's analysis of the density", "program": "our DFT code", "known_error": "In our tests on over 100 crystals, our DFT code's and VASP's mean charges of an element differed by 0.01 e in the median, and by about 0.3 e at most, in perchlorates, where our DFT code's match a calculation with all the electrons."}, "notes": ["Sites are numbered by element in the order of the structure's list, and are given only where an element's atoms differ by 0.05 e or more.", "A Bader charge is not an oxidation state: in a salt it's usually smaller, and in an alloy it also counts how the atoms share the space.", "Our own script averages the atoms' charges, and gives any maximum of the density on a bond between two like atoms of a non-metal or metalloid to those atoms.", "Electrons between the atoms, as in an electride, count as an atom's unless the density has a maximum there.", "The values leave out spin–orbit coupling.", "The remaining notes are on the crystal's structure and ground state.", "r²SCAN+rVV10 can give a metal moments that are too large, or that the real one lacks, and can choose the wrong order."], "caution": "The crystal's structure or ground state is in some doubt; see the notes after the results.", "values": {"mean_charges_e": {"La": 1.25, "C": -2.03, "Sb": -1.72}, "charges_of_unlike_sites_e": {"La1": 1.17, "La2": 1.29}, "mean_basin_volumes_Å3": {"La": 26.0, "C": 20.5, "Sb": 40.7}}, "structure": {"cell": {"a": 4.132, "b": 12.786, "c": 10.543}, "sites": [["La", "4c", 0, 0.0496, 0.25], ["La", "8f", 0, 0.3703, 0.0432], ["C", "4a", 0, 0, 0], ["Sb", "4c", 0, 0.7536, 0.25]], "relaxed_in": "r²SCAN+rVV10", "starting_structure": "a calculated one from the Alexandria database"}, "ground_state": {"method": "r²SCAN+rVV10", "program": "our DFT code", "energy_above_hull_meV_per_atom": 47, "magnetic_order": "antiferromagnetic"}, "notes_on_the_results": {"notes": ["The remaining notes are on the crystal's structure and ground state.", "The crystal lies 47 meV per atom above another structure of this formula, one from Alexandria in space group P6_3/mmc.", "Relaxing the crystal in its magnetic order failed or led to another order, so its structure is not its own minimum."]}, "run_times": {"this_property": ["Our DFT code, r²SCAN+rVV10 single point with Bader charges (20 atoms, 160 k-points, spin-polarised): 2.2 min on 16 vCPUs (Intel Xeon)."]}}